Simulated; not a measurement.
{"formula": "K3PdO2", "space_group": "Pnnm", "property": "relaxed structure and formation energy", "method": {"name": "r²SCAN", "program": "dft", "known_error": "On oxides and halides in our tests, it missed measured formation enthalpies by 0.07 eV per atom and volumes by 1% on average. Its competing phases and elements may have used any of our builds. Put on one zero, their energies agreed within 0.13 meV per atom in nine of ten, but about one magnetic run in fifty ended in another state."}, "notes": ["The hull is built from a list of measured and predicted phases of these elements, in the same method. Most of those were relaxed by a learned potential and then loosely by DFT, which in a few left the potential's cell as it was.", "In our tests the cohesive energies of 22 transition metals missed by 0.4 eV per atom on average, and a compound carries its elements' errors in proportion.", "A label such as K1 counts that element's sites, in the structure's order.", "The formation energy is relative to bcc K, fcc Pd (ferromagnetic in r²SCAN, unlike the real metal; the moments lower that metal by about 10 meV per Pd atom) and O₂ molecules.", "Its gap is called direct or indirect in the zone of the magnetic cell, which is twice as large as the crystal's primitive cell and folds its bands.", "r²SCAN can choose the wrong magnetic order, or give one to a crystal that really has none."], "caution": "Some of these results are doubtful; see the notes after them.", "values": {"formation_energy_eV_per_atom": -1.02, "energy_above_hull_meV_per_atom": 59, "cohesive_energy_eV_per_atom": 3.08, "band_gap_eV": 0.34, "gap_is_direct": true, "least_direct_gap_eV": 0.34, "density_g_per_cm3": 3.19, "volume_Å3_per_atom": 22.18, "magnetic_order": "antiferromagnetic", "kind_of_order_is_decided_in_this_method": false, "net_moment_μB_per_formula_unit": 0.0, "dimensions_of_bonding": 3, "is_polar": false, "nearest_neighbours_Å": {"Pd–O": 1.95, "K–O": 2.59}, "neighbours": {"K1": "4 O at 2.85 Å [KO₄ square, angles 82 to 98°]", "K2": "3 O (1 at 2.59 and 2 at 2.63 Å) [KO₃ trigonal plane]", "Pd": "2 O at 1.95 Å (180° apart)", "O": "1 Pd at 1.95 Å and 5 K (1 at 2.59, 2 at 2.63 and 2 at 2.85 Å) [OPdK₅ octahedron, uneven bonds, angles 76 to 109°]"}, "shortest_distances_of_other_pairs_Å": {"K–Pd": 3.33, "K–K": 3.37}, "lowest_mixture_of_other_formulas": [{"formula": "K2O", "space_group": "Fm-3m", "share_of_atoms": 0.5, "formation_energy_eV_per_atom": -1.167, "structure_is_from": "the Materials Project"}, {"formula": "K2PdO2", "space_group": "Immm", "share_of_atoms": 0.417, "formation_energy_eV_per_atom": -1.188, "structure_is_from": "the Materials Project"}, {"formula": "Pd", "share_of_atoms": 0.083}], "energy_above_that_mixture_meV_per_atom": 59}, "structure": {"cell": {"a": 5.802, "b": 10.703, "c": 4.286}, "sites": [["K", "2a", 0, 0, 0], ["K", "4g", 0.3951, 0.2314, 0], ["Pd", "2c", 0, 0.5, 0], ["O", "4g", 0.2581, 0.6164, 0]], "relaxed_in": "r²SCAN", "before_relaxation": {"source": "a calculated one from the Alexandria database", "space_group": "Pnnm", "cell": {"a": 5.897, "b": 11.071, "c": 4.307}, "sites": [["K", "2a", 0, 0, 0], ["K", "4g", 0.4092, 0.229, 0], ["Pd", "2c", 0, 0.5, 0], ["O", "4g", 0.2519, 0.6175, 0]]}}, "notes_on_the_results": {"notes": ["DFT reaches this structure both by itself and after a learned potential has taken the relaxation's first steps. No distortion of lower symmetry was looked for, except any that an order of spins or orbitals brings, so the crystal may be unstable against one.", "Another structure of this formula, one built by analogy in space group P4_12_12, lies 12 meV per atom below the crystal. That structure has a formation energy of −1.032 eV per atom and 21.7 Å³ per atom, and is listed with 24 atoms in its primitive cell. On its own mesh of k-points, that structure's gap is 0.3 eV in r²SCAN (a full calculation may find another magnetic order, and a gap that differs by about 1 eV).", "The magnetic order is undecided, since the lowest states are too close to rank with confidence.", "The gap depends on the order: in r²SCAN and on the same k-points, another state, with a net moment of 1.0 μB per formula unit, has a gap that is 0.13 eV narrower.", "Without a U, the gap in r²SCAN of a compound with moments on an open d shell can be several times too narrow."]}, "run_times": {"relaxation_and_ground_state": ["The learned potential PET-MAD, first guess at the structure, which DFT may not use (12 atoms): 22 s on 4 vCPUs (AMD EPYC).", "r²SCAN single point, 11 runs: from 11 s (12 atoms, 48 k-points, light settings) to 48 s (12 atoms, 140 k-points, spin-polarised) on 4 vCPUs (Intel Xeon), summing to 4.7 min.", "r²SCAN single point, 6 runs (spin-polarised): from 10 s (24 atoms, 32 k-points, light settings) to 93 s (24 atoms, 96 k-points) on 16 vCPUs, summing to 2.8 min.", "r²SCAN relaxation, 2 runs (12 atoms, spin-polarised): 16 s (32 k-points, 5 steps) and 21 s (105 k-points, 6 steps) on 16 vCPUs (Intel Xeon).", "r²SCAN single point with band energies, 2 runs (24 atoms, 96 k-points, spin-polarised): 55 s (bands at 4 k-points) and 1.8 min (bands at 68 k-points) on 16 vCPUs (Intel Xeon).", "Together these used 2.0 vCPU-hours."]}}